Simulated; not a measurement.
{"formula": "C5H3N3", "space_group": "P2_12_12_1", "property": "effective masses", "method": {"name": "r²SCAN+rVV10 without spin–orbit coupling or phonons, as the bare bands' conductivity masses, averaged over each edge's carriers at 300 K", "program": "The DFT code and BoltzTraP2 26.3.1"}, "notes": ["A carrier's mass is the harmonic mean over directions.", "The distance to the next band is the least at one k-point, among the states within 0.1 eV of the edge.", "A density-of-states mass gives the effective density of states at 300 K, and can lie under the conductivity mass where a band isn't parabolic.", "Coordinates of k are in the reciprocal axes of the conventional cell.", "The remaining notes are on the crystal's structure and ground state.", "In a crystal of molecules, the gap in r²SCAN+rVV10 was typically 35 to 45% narrower than by G₀W₀ in our tests."], "caution": "The crystal's structure or ground state is in some doubt; see the notes after the results.", "values": {"electron_mass_mₑ": 5.6, "electron_masses_by_direction_mₑ": {"along b": 3.5, "along a": 5.0, "along c": 20}, "electron_density_of_states_mass_mₑ": 11, "effective_density_of_conduction_states_at_300_K_per_cm3": 8.9e+20, "conduction_bottom_at": "near k = (0, 0.19, 0)", "distance_to_the_next_conduction_band_eV": 0.0, "hole_mass_mₑ": 16, "hole_masses_by_direction_mₑ": {"along c": 11, "along a": 22, "along b": 22}, "hole_density_of_states_mass_mₑ": 9.9, "effective_density_of_valence_states_at_300_K_per_cm3": 7.8e+20, "valence_top_at": "Γ", "distance_to_the_next_valence_band_eV": 0.0}, "structure": {"cell": {"a": 3.696, "b": 8.033, "c": 15.639}, "sites": [["C", "4a", 0.0474, 0.0846, 0.4002], ["C", "4a", 0.0533, 0.5278, 0.4178], ["C", "4a", 0.1163, 0.258, 0.3821], ["C", "4a", 0.1463, 0.5541, 0.7909], ["C", "4a", 0.2363, 0.5733, 0.3439], ["H", "4a", -0.0469, 0.6205, 0.4623], ["H", "4a", -0.0001, 0.5275, 0.7323], ["H", "4a", 0.214, 0.2977, 0.8285], ["N", "4a", -0.0094, 0.9444, 0.4094], ["N", "4a", -0.0087, 0.3689, 0.4378], ["N", "4a", 0.2052, 0.7143, 0.8092]], "relaxed_in": "r²SCAN+rVV10", "starting_structure": "a measured one from the Crystallography Open Database"}, "ground_state": {"method": "r²SCAN+rVV10", "program": "dft", "energy_above_hull_meV_per_atom": 335, "magnetic_order": "none"}, "notes_on_the_results": {"notes": ["The conduction band comes within 0.02 eV of its bottom at Γ too.", "The remaining notes are on the crystal's structure and ground state.", "Its volume ends 10% smaller and its cell's a ends 7% shorter than in the measured structure from which it began. The calculation leaves out thermal and zero-point expansion."], "on_the_method": {"known_error": "We have no test on crystals of molecules or on bands as narrow as its electrons' and holes', whose masses depend strongly on the functional, and whose real carriers often hop as small polarons."}}, "run_times": {"this_property": ["r²SCAN+rVV10 single point with band energies, 6 runs (44 atoms, 20 k-points): from 9 s (bands at 2 k-points) to 61 s (bands at 320 k-points) on 16 vCPUs (AMD EPYC), summing to 3.5 min.", "BoltzTraP2, band interpolation and Boltzmann transport (44 atoms, 10 bands, 337 irreducible k-points): 5 s on 4 vCPUs (AMD EPYC).", "Together these used 56 vCPU-minutes."]}}